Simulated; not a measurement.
{"guest": "Ru", "face": "C54-TiSi₂(131)", "about": "Ru in place of Ti, from the face inwards. That bears on whether it gathers at the face of a growing film of TiSi2, or is buried in it. The face was cut from the crystal with a = 4.81, b = 8.27, c = 8.54 Å, with Si and Ti outermost.", "method": "Plane-wave PAW DFT in VASP 6.6.1, with its usual datasets at 450 eV. rev-vdW-DF2 made the structures, from the proposals of the learned potential PET-MAD. RPBE, BEEF-vdW and r²SCAN+rVV10 are single points on those, with all lengths scaled to each one's own lattice. The face is an ideal one, in a small cell with no other defect, and energies are electronic unless they say otherwise. The slab is Ti20Si40, 9.8 Å thick with its lowest 18 atoms held, in a cell of 0.74 nm² by 23.3 Å. Its k-mesh is 3×2 shifted for structures and 4×4 shifted for energies, which are extrapolated from a Gaussian smearing of 0.2 eV, and have a dipole correction. The slab's runs have no spin, and each state was tested for a magnet from one start in rev-vdW-DF2. Against rev-vdW-DF2's, lengths are +0.7% in RPBE, -0.1% in BEEF-vdW, -0.4% in r²SCAN+rVV10. The guest is counted from solid Ru, and the atom that it replaces from solid Ti, which needn't be in equilibrium with this compound.", "search": "One Ti atom was replaced in each of 4 of its planes. At each site, PET-MAD relaxed 32 starts up to 1.5 Å off the site, and DFT the lowest one or two that stayed within 2.4 Å of it and left the other atoms on theirs. Any structure in which whole planes of the film had slid was set aside, even if lower, since these values are for the unfaulted film. The guest may be lower between the atoms, on top of the face, or where a neighbour has filled the site, none of which is sought here, and nor is any barrier.", "known_errors": ["Our check against measurements, mostly quoted ones, had only lone atoms in pure metals, with no halogen and only two on a lattice site. It added the interstitials' zero-point energies. For the deepest H's energy against the enthalpy of solution in the bulk, in 14 cases (H), rev-vdW-DF2 was off by a mean 0.11 eV (24% of their mean size), and by 21% in the changes between them, which met our mark. The first figure is 42% in RPBE, 52% in BEEF-vdW and 23% in r²SCAN+rVV10. For the face's state against the deepest, beside the enthalpy of segregation, in 15 cases (C, S, Si and H), rev-vdW-DF2 was off by a mean 0.29 eV (23% of their mean size), and by 56% in the changes between them, which missed our mark. The first figure is 25% in RPBE, 25% in BEEF-vdW and 30% in r²SCAN+rVV10. Those on a lattice site were off by 0.70 eV (50%) and 0.75 eV (79%), against measurements that we had marked beforehand as weak.", "In random samples, the differences between a case's states and tops moved by a mean 0.01 eV (1% of their mean size) and at most 0.10 eV, in 174 cases, with two more k-points each way in rev-vdW-DF2. Lone atoms' formation energies then moved by a mean 0.01 eV (1% of their mean size) and at most 0.14 eV, in 171 cases. The Bader charges' grid wasn't tested.", "Our DFT code, a second code with its own datasets, differed on the energies between states and tops by a mean 0.02 eV (1% of their mean size) and at most 0.14 eV, in 122 cases, and in r²SCAN+rVV10 by a mean 0.02 eV (1% of their mean size) and at most 0.15 eV, in 122 cases. It didn't repeat the formation energies.", "On lattice sites, a larger slab moved those differences in rev-vdW-DF2 by a mean 0.11 eV (13% of their mean size) and at most 0.53 eV, in 18 cases, and the formation energies by a mean 0.09 eV (5% of their mean size) and at most 0.59 eV, in 20 cases.", "Between the atoms, a larger slab moved those differences in rev-vdW-DF2 by a mean 0.08 eV (4% of their mean size) and at most 0.37 eV, in 9 cases, and the formation energies by a mean 0.05 eV (4% of their mean size) and at most 0.20 eV, in 9 cases.", "With three times the starts, on the same potential, 1 of 119 states and 1 of 15 tops were new or over 0.05 eV lower."], "sites": [{"site_under_the_outermost_atoms_Å": 0.0, "the_guest_lies": "in the site", "formation_energy_eV": {"rev-vdW-DF2": -0.4, "RPBE": -0.53, "BEEF-vdW": -0.52, "r²SCAN+rVV10": -0.46, "range": "0.13 eV, 27% of their mean size", "signs": "agree"}, "energy_over_that_at_4.6_Å_eV": {"rev-vdW-DF2": -0.77, "RPBE": -0.77, "BEEF-vdW": -0.75, "r²SCAN+rVV10": -0.77, "range": "0.02 eV, 3% of their mean size", "signs": "agree"}, "in_rev-vdW-DF2": {"move_off_the_site_Å": 0.38, "height_over_the_clean_face's_outermost_atoms_Å": -0.42, "nearest_neighbours_Å": {"Si": [2.44, 2.45, 2.47, 2.49, 2.51, 2.61, 2.69], "Ti": [2.82]}, "bader_charge_e": -0.83, "largest_move_of_a_film_atom_Å": 0.22, "it_and_its_neighbours_Å": "Ru 0.00 0.00 -0.42; Si 1.39 -2.01 -0.52; Si 1.40 0.67 -2.32; Si 0.55 2.40 -0.60; Si -1.49 -1.99 -0.56; Si -1.45 0.69 -2.35; Si 2.57 0.09 -0.02; Si -2.66 0.09 0.01; Ti -0.03 -1.39 -2.88"}}, {"site_under_the_outermost_atoms_Å": 0.6, "the_guest_lies": "in the site", "formation_energy_eV": {"rev-vdW-DF2": -0.2, "RPBE": -0.31, "BEEF-vdW": -0.32, "r²SCAN+rVV10": -0.27, "range": "0.12 eV, 44% of their mean size", "signs": "agree"}, "energy_over_that_at_4.6_Å_eV": {"rev-vdW-DF2": -0.57, "RPBE": -0.55, "BEEF-vdW": -0.55, "r²SCAN+rVV10": -0.58, "range": "0.03 eV, 5% of their mean size", "signs": "agree"}, "in_rev-vdW-DF2": {"move_off_the_site_Å": 0.22, "height_over_the_clean_face's_outermost_atoms_Å": -0.83, "nearest_neighbours_Å": {"Si": [2.46, 2.47, 2.54, 2.56, 2.57, 2.58, 2.64, 2.73], "Ti": [3.05]}, "bader_charge_e": -0.8, "largest_move_of_a_film_atom_Å": 0.14, "it_and_its_neighbours_Å": "Ru 0.00 0.00 -0.83; Si 0.62 -1.76 -2.42; Si -0.76 -2.23 -0.06; Si 1.36 1.99 -0.02; Si 1.41 0.61 -2.88; Si -1.42 2.00 -0.07; Si -1.40 0.60 -2.91; Si 2.63 -0.05 -0.58; Si -2.71 -0.08 -0.56; Ti -0.02 2.66 -2.31"}}, {"site_under_the_outermost_atoms_Å": 2.8, "the_guest_lies": "in the site", "formation_energy_eV": {"rev-vdW-DF2": 0.57, "RPBE": 0.44, "BEEF-vdW": 0.43, "r²SCAN+rVV10": 0.56, "range": "0.14 eV, 28% of their mean size", "signs": "agree"}, "energy_over_that_at_4.6_Å_eV": {"rev-vdW-DF2": 0.19, "RPBE": 0.2, "BEEF-vdW": 0.2, "r²SCAN+rVV10": 0.25, "range": "0.06 eV, 29% of their mean size", "signs": "agree"}, "in_rev-vdW-DF2": {"move_off_the_site_Å": 0.11, "height_over_the_clean_face's_outermost_atoms_Å": -2.93, "nearest_neighbours_Å": {"Si": [2.51, 2.54, 2.55, 2.57, 2.7, 2.74, 2.76, 2.76, 2.79, 2.86]}, "bader_charge_e": -0.68, "largest_move_of_a_film_atom_Å": 0.11, "it_and_its_neighbours_Å": "Ru 0.00 0.00 -2.93; Si 0.64 -1.72 -4.65; Si -1.44 2.01 -2.36; Si 1.41 2.00 -2.20; Si -0.65 -2.37 -2.20; Si 1.39 0.65 -5.16; Si -1.41 0.63 -5.20; Si 1.37 -0.60 -0.61; Si 2.76 -0.02 -2.91; Si -2.79 -0.05 -2.85; Si -1.50 -0.58 -0.57"}}, {"site_under_the_outermost_atoms_Å": 4.6, "the_guest_lies": "in the site", "formation_energy_eV": {"rev-vdW-DF2": 0.37, "RPBE": 0.24, "BEEF-vdW": 0.23, "r²SCAN+rVV10": 0.31, "range": "0.14 eV, 49% of their mean size", "signs": "agree"}, "in_rev-vdW-DF2": {"move_off_the_site_Å": 0.02, "height_over_the_clean_face's_outermost_atoms_Å": -4.61, "nearest_neighbours_Å": {"Si": [2.53, 2.53, 2.53, 2.53, 2.76, 2.76, 2.78, 2.81, 2.83, 2.97]}, "bader_charge_e": -0.67, "largest_move_of_a_film_atom_Å": 0.12, "it_and_its_neighbours_Å": "Ru 0.00 0.00 -4.61; Si -1.41 -2.01 -5.21; Si 1.43 -2.03 -5.10; Si -0.61 1.67 -2.82; Si 0.68 2.36 -5.23; Si -1.40 -0.68 -2.34; Si -2.76 0.04 -4.59; Si 2.78 0.04 -4.59; Si 1.42 0.64 -6.95; Si -1.41 0.67 -6.97; Si 1.50 -0.68 -2.14"}}], "run_times": ["rev-vdW-DF2 single points on a crystal at several volumes in VASP, 3 runs (2 to 6 atoms): 370 to 784 s each on 16 vCPUs (AMD EPYC).", "RPBE single points on a crystal at several volumes in VASP, 3 runs (2 to 6 atoms): 45 to 281 s each on 16 vCPUs (AMD EPYC).", "BEEF-vdW single points on a crystal at several volumes in VASP, 3 runs (2 to 6 atoms): 384 to 917 s each on 16 vCPUs (AMD EPYC).", "r²SCAN+rVV10 single points on a crystal at several volumes in VASP, 3 runs (2 to 6 atoms): 132 to 1,004 s each on 16 vCPUs (AMD EPYC).", "a search with the learned potential PET-MAD, 5 runs (60 atoms): 41 to 58 s each on 16 vCPUs (AMD EPYC, Intel Xeon).", "rev-vdW-DF2 relaxation of a slab in VASP, with the learned potential PET-MAD choosing the steps, 6 runs (60 atoms): 567 to 1,246 s each on 16 vCPUs (AMD EPYC, Intel Xeon).", "rev-vdW-DF2 single point on a slab in VASP, with Bader's charges by critic2, 5 runs (60 atoms): 594 to 751 s each on 16 vCPUs (AMD EPYC, Intel Xeon).", "RPBE, BEEF-vdW and r²SCAN+rVV10 single points on a slab in VASP, 5 runs (60 atoms): 2,307 to 3,240 s each on 16 vCPUs (AMD EPYC, Intel Xeon).", "rev-vdW-DF2 test for spin in VASP, 5 runs (60 atoms): 1,035 to 5,124 s each on 16 vCPUs (AMD EPYC, Intel Xeon)."]}